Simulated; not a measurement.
{"formula": "Ba2Pd6GaGe", "space_group": "C2/m", "property": "orbital make-up of the electronic states", "method": {"name": "r²SCAN, with Löwdin's projections of the states", "program": "our DFT code", "known_error": "In our tests on 61 crystals, our DFT code and VASP agreed within 0.05 eV on a centre and 1 point on a share nine times in ten, but another choice of orbitals often changes a share by 10 to 60% of itself, and typically moves a centre by 0.1 eV, or by 0.3 for an early metal's d and 0.7 for a metal's p."}, "notes": ["Our DFT code projects the states on free atoms' orbitals, made orthogonal by Löwdin's method, and our own script averages over energy, so counts and shares are approximate.", "A shell's centre is the mean energy of the middle 80% of its filled states, over all its element's atoms, and its marks are the means around their 10% and 90% points. Its count includes its share of the bonds, so a formally empty shell has one too.", "Energies are from the Fermi level, and states are counted down to −12 eV, or −17 for Ba 5p, Ga 4s, Ga 4p, Ge 4s and Ge 4p. A shell may have gaps between its marks, so its centre is a mean and needn't be a level. Weight in a distant band can pull a mark far out, and the centre too.", "Densities of states are of both spins, and are converged to about 5%, except beside narrow peaks and in dips. Those at the Fermi level are averaged over about 0.1 eV, so beside a steep edge they take in its tail.", "The rest of the states lies in shells that aren't named, such as most elements' outer s, or in no orbital, as between the atoms. Most metals' empty p shells aren't projected on, so their neighbours' counts and shares take in part of that weight.", "The empty d shell of Ba is projected on for the shares, and not for the counts.", "The d shell of Ba is wide enough to take in part of the neighbours' states, so its weight at the Fermi level can be too high.", "These states are calculated without spin–orbit coupling, which would split Ba 5p."], "structure": {"cell": {"a": 12.297, "b": 5.741, "c": 8.146, "beta": 130.63}, "sites": [["Ba", "4i", 0.2541, 0, 0.8057], ["Pd", "4i", 0.249, 0, 0.3695], ["Pd", "8j", 0.0297, 0.2449, 0.2858], ["Ga", "2a", 0, 0, 0], ["Ge", "2d", 0, 0.5, 0.5]], "relaxed_in": "r²SCAN", "starting_structure": "a calculated one from the Alexandria database"}, "values": {"filled_shells": {"Ba 5p": {"electrons_per_atom": 6.0, "centre_eV": -13.55, "lower_mark_eV": -13.7, "upper_mark_eV": -13.0}, "Pd 4d": {"electrons_per_atom": 9.4, "centre_eV": -2.87, "lower_mark_eV": -4.4, "upper_mark_eV": -1.6}, "Ga 4s": {"electrons_per_atom": 1.3, "centre_eV": -6.85, "lower_mark_eV": -7.6, "upper_mark_eV": -2.6}, "Ga 4p": {"electrons_per_atom": 2.3, "centre_eV": -2.7, "lower_mark_eV": -5.3, "upper_mark_eV": -0.6}, "Ge 4s": {"electrons_per_atom": 1.4, "centre_eV": -9.27, "lower_mark_eV": -9.8, "upper_mark_eV": -4.2}, "Ge 4p": {"electrons_per_atom": 3.0, "centre_eV": -3.23, "lower_mark_eV": -5.5, "upper_mark_eV": -0.6}}, "states_at_the_fermi_level_per_eV_per_atom": 0.36, "mean_states_per_eV_per_atom_in_ranges_from_the_fermi_level": {"−1.5 to 0 eV": 0.47, "−0.3 to 0 eV": 0.25, "0 to 0.3 eV": 0.38, "0 to 1.5 eV": 0.41}, "shares_at_the_fermi_level_percent": {"Pd 4d": 32, "Ge 4p": 20, "Ga 4p": 13, "Ba 5d": 12, "Ga 4s": 1, "Ge 4s": 1, "the rest": 21}, "states_at_the_fermi_level_per_eV_per_atom_of_its_element": {"Ba 5d": 0.22, "Pd 4d": 0.19, "Ga 4s": 0.032, "Ga 4p": 0.48, "Ge 4s": 0.029, "Ge 4p": 0.74}}, "ground_state": {"method": "r²SCAN", "program": "our DFT code", "energy_above_hull_meV_per_atom": 33, "magnetic_order": "none"}, "notes_on_the_results": {"notes": ["Within 1.5 eV of the Fermi level the density of states, per eV and atom and averaged over about 0.1 eV, is highest (1.32) at the lower end of that range. Within 1.5 eV of the Fermi level it is lowest (0.20) at −0.30 eV."]}, "run_times": {"this_property": ["Our DFT code, r²SCAN single point with density of states, 2 runs (10 atoms, 7×7×7 k-mesh, 14×14×14 k-mesh for the density of states): 77 to 80 s each on 16 vCPUs (AMD EPYC).", "Of these, the runs added for the analysis of the shells (methods run: r²SCAN) used 21 vCPU-minutes.", "Of these, the runs added for the analysis of the Fermi level (methods run: r²SCAN) used 21 vCPU-minutes.", "A calculation may also rest on runs that weren't added for it."]}}